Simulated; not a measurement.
{"formula": "Cs2UI4Br2", "space_group": "P-1", "property": "band gap", "method": {"name": "HSE06, without phonons or spin–orbit coupling", "program": "dft", "known_error": "We have no test on such magnets, and in our tests on four magnetic dioxides of actinides HSE06 missed the measured gap by 0.3 eV on average."}, "notes": ["The least direct gap is taken within one spin.", "Spin–orbit coupling, which is left out, splits a partly filled f shell, and may change this gap markedly.", "Coordinates of k are in the reciprocal axes of the conventional cell.", "The remaining notes are on the crystal's structure and ground state.", "The ground state's moments on uranium are the spins alone, without the orbital moments that spin–orbit coupling brings. The real moments on uranium, and their order, may be quite different, or they may vanish.", "An order of f orbitals can distort a crystal far more here than it really does.", "r²SCAN+U can choose the wrong magnetic order, or give one to a crystal that really has none."], "caution": "The crystal's structure or ground state is in some doubt; see the notes after the results.", "values": {"band_gap_eV": 2.58, "gap_type": "indirect", "valence_top_at": "zone-boundary point k = (0.5, 0, 0)", "conduction_bottom_at": "zone-boundary point k = (0, 0.5, 0.5)", "least_direct_gap_eV": 2.62, "least_direct_gap_at": "zone-boundary point k = (0.5, 0, 0)", "band_gap_with_spin_orbit_eV": null, "sizes_of_the_largest_moments_within_atomic_spheres_μB": {"U": 1.94}}, "structure": {"cell": {"a": 6.902, "b": 8.14, "c": 8.223, "alpha": 62.86, "beta": 85.55, "gamma": 85.17}, "sites": [["Cs", "2i", 0.2762, 0.3256, 0.3536], ["U", "1a", 0, 0, 0], ["I", "2i", 0.2132, 0.3525, 0.8576], ["I", "2i", 0.2243, 0.83, 0.3522], ["Br", "2i", 0.2788, 0.8591, 0.8337]], "relaxed_in": "r²SCAN+U (U = 1 eV on uranium)", "starting_structure": "a calculated one from the Alexandria database"}, "ground_state": {"method": "r²SCAN+U", "program": "dft", "energy_above_hull_meV_per_atom": 10, "band_gap_eV": 1.45, "band_gap_with_spin_orbit_eV": 1.32, "magnetic_order": "ferromagnetic", "kind_of_order_is_decided_in_this_method": false}, "notes_on_the_results": {"notes": ["Both edges belong to the majority spin.", "HSE06 with spin–orbit coupling isn't set up here for magnets. The change that the coupling makes in r²SCAN+U would leave a gap of 2.45 eV, but what it does to this partly filled shell there needn't hold in HSE06.", "The remaining notes are on the crystal's structure and ground state.", "The crystal's relaxation began in space group C2/m with 9 atoms in the primitive cell, and didn't keep that symmetry.", "The magnetic order is undecided, since the lowest states are too close to rank with confidence.", "The gap depends on the order: in r²SCAN+U and on the same k-points, another state, with opposed spins and no net moment, has a gap that is 0.14 eV wider."]}, "run_times": {"this_property": ["HSE06 single point with band energies, 2 runs (9 atoms, 3×3×3 k-mesh, bands at 8 k-points, spin-polarised): 9.6 to 45 min each on 16 vCPUs.", "PBEsol+U single point, 2 runs (9 atoms, 8 k-points, spin-polarised): 15 s to 3.2 min each on 4 vCPUs (Intel Xeon).", "PBEsol+U search for the lowest filling of the orbitals (9 atoms, 8 k-points, spin-polarised, light settings): 3.4 min on 4 vCPUs (Intel Xeon).", "Together these used 15 vCPU-hours."]}}